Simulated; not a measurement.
{"formula": "LaPt2Ga2", "space_group": "I4/mmm", "property": "Bader charges", "method": {"name": "r²SCAN, with Bader's analysis of the density", "program": "our DFT code", "known_error": "In our tests on over 100 crystals, our DFT code's and VASP's mean charges of an element differed by 0.01 e in the median, and by about 0.3 e at most, in perchlorates, where our DFT code's match a calculation with all the electrons."}, "notes": ["A Bader charge is not an oxidation state: in a salt it's usually smaller, and in an alloy it also counts how the atoms share the space.", "Our own script averages the atoms' charges, and gives any maximum of the density on a bond between two like atoms of a non-metal or metalloid to those atoms.", "Electrons between the atoms, as in an electride, count as an atom's unless the density has a maximum there.", "The values leave out spin–orbit coupling."], "caution": "The crystal's structure or ground state is in some doubt; see the notes after the results.", "values": {"mean_charges_e": {"La": 1.65, "Pt": -1.07, "Ga": 0.25}, "mean_basin_volumes_Å3": {"La": 21.5, "Pt": 22.9, "Ga": 15.3}}, "structure": {"cell": {"a": 4.356, "c": 10.307}, "sites": [["La", "2a", 0, 0, 0], ["Pt", "4d", 0, 0.5, 0.25], ["Ga", "4e", 0, 0, 0.3738]], "relaxed_in": "r²SCAN", "starting_structure": "a calculated one from the Alexandria database"}, "ground_state": {"method": "r²SCAN", "program": "our DFT code", "energy_above_hull_meV_per_atom": 87, "magnetic_order": "none"}, "notes_on_the_results": {"notes": ["The remaining notes are on the crystal's structure and ground state.", "The crystal lies 87 meV per atom above another structure of this formula, one built by analogy with a form of LaPd₂Ga₂, in space group P4/nmm."]}, "run_times": {"this_property": ["Our DFT code, r²SCAN single point with Bader charges (5 atoms, 864 k-points): 16 s on 4 vCPUs (Intel Xeon)."]}}